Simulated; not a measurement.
{"formula": "Ni2GaAl", "space_group": "P4/mmm", "property": "Bader charges", "method": {"name": "r²SCAN, with Bader's analysis of the density", "program": "our DFT code", "known_error": "In our tests on over 100 crystals, our DFT code's and VASP's mean charges of an element differed by 0.01 e in the median, and by about 0.3 e at most, in perchlorates, where our DFT code's match a calculation with all the electrons."}, "notes": ["A Bader charge is not an oxidation state: in a salt it's usually smaller, and in an alloy it also counts how the atoms share the space.", "Our own script averages the atoms' charges, and gives any maximum of the density on a bond between two like atoms of a non-metal or metalloid to those atoms.", "Electrons between the atoms, as in an electride, count as an atom's unless the density has a maximum there."], "structure": {"cell": {"a": 2.881, "c": 5.697}, "sites": [["Ni", "2g", 0, 0, 0.2508], ["Ga", "1c", 0.5, 0.5, 0], ["Al", "1d", 0.5, 0.5, 0.5]], "relaxed_in": "r²SCAN", "starting_structure": "a calculated one from the Alexandria database"}, "values": {"mean_charges_e": {"Ni": -1.08, "Ga": 0.27, "Al": 1.89}, "mean_basin_volumes_Å3": {"Ni": 14.8, "Ga": 12.0, "Al": 5.8}}, "ground_state": {"method": "r²SCAN", "program": "our DFT code", "energy_above_hull_meV_per_atom": 17, "magnetic_order": "none"}, "run_times": {"this_property": ["Our DFT code, r²SCAN single point with Bader charges (4 atoms, 4,096 k-points): 16 s on 4 vCPUs (AMD EPYC)."]}}